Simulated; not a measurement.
{"formula": "NaIn2PaBr8", "space_group": "P2/m", "property": "spin–orbit splittings at the band edges", "method": {"name": "r²SCAN with spin–orbit coupling", "program": "dft", "known_error": "In our tests on 11 semiconductors with no atom heavier than tellurium, r²SCAN's split-off energies were typically 5% under the measured ones (in Carrier and Wei, arXiv:cond-mat/0403409), while its gaps are usually too narrow, and its spin splittings have had only one test against measurement (Sakano et al., arXiv:1205.3005)."}, "notes": ["The bands, and so the gap, were made self-consistent with spin–orbit coupling, with no atom moved.", "The crystal has an inversion, which with time reversal keeps every level twofold, so no band's spins are split.", "Coordinates of k are in the reciprocal axes of the conventional cell.", "The remaining notes are on the crystal's structure and ground state.", "Few compounds of Pa have been made, so a missing competing phase is likelier than usual.", "Where empty 5f levels set the gap, that in r²SCAN+rVV10 can be far narrower than a hybrid functional's, and we haven't tested it against measurement.", "With spin–orbit coupling a gap in r²SCAN+rVV10 is usually too narrow, so it needn't be nearer the real one than the gap without."], "structure": {"cell": {"a": 6.828, "b": 8.527, "c": 7.433, "beta": 90.65}, "sites": [["Na", "1a", 0, 0, 0], ["In", "2l", 0.5, 0.2409, 0.5], ["Pa", "1b", 0, 0.5, 0], ["Br", "2m", 0.2547, 0, 0.3294], ["Br", "2n", 0.1823, 0.5, 0.3207], ["Br", "4o", 0.2478, 0.2711, 0.8793]], "relaxed_in": "r²SCAN+rVV10", "starting_structure": "a calculated one from the Alexandria database"}, "values": {"r²SCAN_gap_without_the_coupling_eV": 0.46, "r²SCAN_gap_with_the_coupling_eV": 0.33, "valence_top_at": "zone-boundary point k = (0.5, 0, 0)", "conduction_bottom_at": "zone-boundary point k = (0, 0.5, 0.5)", "valence_spin_splitting_meV": 0, "valence_spin_splitting_coefficient_α_eV_Å": 0, "conduction_spin_splitting_meV": 0, "conduction_spin_splitting_coefficient_α_eV_Å": 0}, "ground_state": {"method": "r²SCAN+rVV10", "program": "dft", "energy_above_hull_meV_per_atom": 83, "magnetic_order": "none"}, "notes_on_the_results": {"notes": ["Without the coupling, neither edge is a threefold level that lies clear of the other bands, so no split-off energy is given."]}, "run_times": {"this_property": ["r²SCAN single point, 2 runs (12 atoms): 17 s (24 k-points) and 22 s (90 k-points) on 4 vCPUs (Intel Xeon).", "r²SCAN single point with band energies (12 atoms, 54 k-points, bands at 88 k-points): 5 s on 16 vCPUs (AMD EPYC).", "r²SCAN single point with band energies (12 atoms, 54 k-points, bands at 20 k-points): 34 s on 4 vCPUs (Intel Xeon).", "r²SCAN+SOC single point with band energies (12 atoms, 36 k-points, with a search for the band edges over many further k-points): 21 s on 16 vCPUs (Intel Xeon).", "Together these used 12 vCPU-minutes."]}}